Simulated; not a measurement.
{"formula": "FeNi4Rh", "space_group": "P6/mmm", "property": "magnetic ground state among collinear orders", "method": {"name": "r²SCAN", "program": "dft", "known_error": "On metals of V to Ni other than oxides and halides in our tests, it told rightly whether a magnet has a net moment or is an antiferromagnet in 82 of 96, made strong magnets' net moments 14% too large on average, and gave moments to 13 of 22 that have no magnetic order. Its competing phases and elements may have used any of our builds. Put on one zero, their energies agreed within 0.13 meV per atom in nine of ten, but about one magnetic run in fifty ended in another state."}, "notes": ["The moments are spins alone, and a site's is that within a sphere whose radius is about 0.4 of its atom's shortest bond.", "Moments that are too large can reverse the polarisation's sign, as they do in iron.", "r²SCAN puts the magnetic metals Cr, Fe and Co too low in energy beside many of their compounds, so one that has been made can seem unstable, most of all where that element is among its competing phases.", "In our tests r²SCAN made most magnetic metals' net moments too large, a few by over half. A weak moment can be several times too large, and even a large one may not be real."], "caution": "Some of these results are doubtful; see the notes after them.", "values": {"magnetic_order": "ferromagnetic", "kind_of_order_is_decided_in_this_method": true, "net_moment_μB_per_formula_unit": 6.88, "magnetisation_T": 1.16, "site_moments_μB": {"Fe": 3.26, "Ni": 0.87, "Rh": 0.7}, "spin_polarisation_at_fermi_level_percent": -69, "list_of_orders": [{"order": "parallel spins", "energy_meV_per_magnetic_atom": 0}, {"order": "spins opposed in none of the Fe–Fe pairs at 4.01 Å, half at 4.95 Å and none at 6.95 Å", "energy_meV_per_magnetic_atom": 33}, {"order": "spins opposed in none of the Fe–Fe pairs at 4.01 Å, all at 4.95 Å and none at 6.95 Å", "energy_meV_per_magnetic_atom": 69}, {"order": "spins opposed in 2/3 of the Fe–Fe pairs at 4.01 Å, none at 4.95 Å and 1/3 at 6.95 Å", "energy_meV_per_magnetic_atom": 107}]}, "structure": {"cell": {"a": 4.013, "c": 4.96}, "sites": [["Fe", "1a", 0, 0, 0], ["Ni", "4h", "1/3", "2/3", 0.2478], ["Rh", "1b", 0, 0, 0.5]], "relaxed_in": "r²SCAN", "starting_structure": "a calculated one from the Alexandria database"}, "ground_state": {"method": "r²SCAN", "program": "dft", "energy_above_hull_meV_per_atom": 75}, "notes_on_the_results": {"notes": ["By their coarse meshes of k-points, the list's energies can be several meV off.", "The polarisation is averaged over about 0.1 eV, and is negative since it favours the minority spin.", "This is the lowest state found from nine collinear starts. The list's distances and energies, per Fe or Ni atom, are from rougher runs with fewer k-points, on the structure relaxed from parallel spins. With the two compared states relaxed and with the full k-points, the best other state of short period (spins opposed in none of the pairs at 4.01 Å, all at 4.95 Å and none at 6.95 Å) lies 66 meV per Fe or Ni atom higher. An order that turns over less often, as with two layers up and two down, or unevenly, as with one spin in four, lies closer to parallel spins, at +33 meV per Fe or Ni atom in the rougher runs, but isn't counted as the best other state. The list leaves out further states, from +109 up."]}}